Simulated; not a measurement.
{"formula": "Ca2AgCuF8", "space_group": "P-1", "property": "infrared spectrum", "method": {"name": "r²SCAN, from the harmonic vibrations at Γ and the Born charges, with those charges from Berry phases, and with the electronic permittivity in HSE06", "program": "dft", "known_error": "In our tests of r²SCAN on 200 measured infrared and Raman lines of 41 crystals, half of the frequencies were within 1.6% and nine in ten within 7%, soft ones worst, but no intensity was compared with a measurement; none of those tests was on a magnet."}, "notes": ["In our tests HSE06's electronic permittivity was 5% below the measured one in MnO, and 7 to 25% below PBEsol+U's in four oxides.", "By symmetry, the optical modes are 15Ag, seen in Raman spectra alone; and 18Au, seen in infrared spectra alone.", "Only a few kinds of bond are examined in naming a mode's motion, so it may also stretch others.", "The lines are at their harmonic, transverse frequencies. Stability away from Γ wasn't calculated. Intensities are areas, averaged over directions and for a mole of the formula as it's written. A relative one has the largest as 100, and is null where symmetry forbids the line. Only the main shares of the kinetic energy are given.", "The remaining notes are on the crystal's structure and ground state.", "r²SCAN can choose the wrong magnetic order, or give one to a crystal that really has none."], "caution": "Some of these results are doubtful; see the notes after them.", "structure": {"cell": {"a": 3.907, "b": 5.327, "c": 7.8, "alpha": 82.27, "beta": 88.85, "gamma": 82.08}, "sites": [["Ag", "1a", 0, 0, 0], ["Ca", "2i", 0.4966, 0.4894, 0.2556], ["Cu", "1b", 0, 0, 0.5], ["F", "2i", 0.0534, 0.2706, 0.7796], ["F", "2i", 0.0581, 0.2232, 0.2948], ["F", "2i", 0.4041, 0.7608, 0.4714], ["F", "2i", 0.449, 0.7467, 0.9739]], "relaxed_in": "r²SCAN", "starting_structure": "a calculated one from the Alexandria database"}, "values": {"infrared_active_lines": 18, "strongest_line_cm-1": 250, "its_intensity_km_per_mol": 562, "total_intensity_km_per_mol": 2899, "highest_polar_longitudinal_frequency_cm-1": 550, "lines": [{"frequency_cm-1": 86, "symmetry": "Au", "relative_intensity": 0, "raman_active": false, "kinetic_energy": "Ag 55%, Cu 35%"}, {"frequency_cm-1": 110, "symmetry": "Au", "relative_intensity": 2, "raman_active": false, "kinetic_energy": "Ag 36%, F 35%, Cu 26%"}, {"frequency_cm-1": 113, "symmetry": "Ag", "relative_intensity": null, "raman_active": true, "kinetic_energy": "F 69%, Ca 31%"}, {"frequency_cm-1": 122, "symmetry": "Au", "relative_intensity": 5, "raman_active": false, "kinetic_energy": "F 57%, Ag 23%, Cu 17%"}, {"frequency_cm-1": 130, "symmetry": "Au", "relative_intensity": 3, "raman_active": false, "kinetic_energy": "Cu 35%, F 26%, Ag 21%"}, {"frequency_cm-1": 133, "symmetry": "Ag", "relative_intensity": null, "raman_active": true, "kinetic_energy": "Ca 57%, F 43%"}, {"frequency_cm-1": 150, "symmetry": "Au", "relative_intensity": 4, "raman_active": false, "kinetic_energy": "F 83%"}, {"frequency_cm-1": 161, "symmetry": "Ag", "relative_intensity": null, "raman_active": true, "kinetic_energy": "F 98%"}, {"frequency_cm-1": 180, "symmetry": "Au", "relative_intensity": 18, "raman_active": false, "kinetic_energy": "Ca 60%, F 18%"}, {"frequency_cm-1": 183, "symmetry": "Ag", "relative_intensity": null, "raman_active": true, "kinetic_energy": "F 94%"}, {"frequency_cm-1": 187, "symmetry": "Au", "relative_intensity": 2, "raman_active": false, "kinetic_energy": "F 75%"}, {"frequency_cm-1": 207, "symmetry": "Ag", "relative_intensity": null, "raman_active": true, "kinetic_energy": "Ca 50%, F 50%"}, {"frequency_cm-1": 209, "symmetry": "Au", "relative_intensity": 51, "raman_active": false, "kinetic_energy": "F 46%, Ca 37%, Cu 17%"}, {"frequency_cm-1": 211, "symmetry": "Ag", "relative_intensity": null, "raman_active": true, "kinetic_energy": "F 78%, Ca 22%"}, {"frequency_cm-1": 245, "symmetry": "Ag", "relative_intensity": null, "raman_active": true, "kinetic_energy": "F 63%, Ca 37%"}, {"frequency_cm-1": 250, "symmetry": "Au", "relative_intensity": 100, "raman_active": false, "kinetic_energy": "Ca 54%, F 45%"}, {"frequency_cm-1": 261, "symmetry": "Au", "relative_intensity": 26, "raman_active": false, "kinetic_energy": "F 83%"}, {"frequency_cm-1": 262, "symmetry": "Ag", "relative_intensity": null, "raman_active": true, "kinetic_energy": "F 93%"}, {"frequency_cm-1": 278, "symmetry": "Ag", "relative_intensity": null, "raman_active": true, "kinetic_energy": "F 54%, Ca 46%"}, {"frequency_cm-1": 279, "symmetry": "Au", "relative_intensity": 16, "raman_active": false, "kinetic_energy": "F 83%"}, {"frequency_cm-1": 299, "symmetry": "Au", "relative_intensity": 40, "raman_active": false, "kinetic_energy": "F 63%, Ca 24%"}, {"frequency_cm-1": 307, "symmetry": "Ag", "relative_intensity": null, "raman_active": true, "kinetic_energy": "F 92%"}, {"frequency_cm-1": 311, "symmetry": "Au", "relative_intensity": 42, "raman_active": false, "kinetic_energy": "F 80%"}, {"frequency_cm-1": 318, "symmetry": "Ag", "relative_intensity": null, "raman_active": true, "kinetic_energy": "F 82%, Ca 18%"}, {"frequency_cm-1": 330, "symmetry": "Au", "relative_intensity": 23, "raman_active": false, "kinetic_energy": "F 88%"}, {"frequency_cm-1": 350, "symmetry": "Ag", "relative_intensity": null, "raman_active": true, "kinetic_energy": "F 97%"}, {"frequency_cm-1": 367, "symmetry": "Ag", "relative_intensity": null, "raman_active": true, "kinetic_energy": "F 93%"}, {"frequency_cm-1": 400, "symmetry": "Au", "relative_intensity": 82, "raman_active": false, "kinetic_energy": "F 77%"}, {"frequency_cm-1": 415, "symmetry": "Au", "relative_intensity": 35, "raman_active": false, "kinetic_energy": "F 78%, Ag 21%"}, {"frequency_cm-1": 442, "symmetry": "Au", "relative_intensity": 39, "raman_active": false, "kinetic_energy": "F 73%, Cu 24%", "motion": "stretches Cu–F"}, {"frequency_cm-1": 443, "symmetry": "Ag", "relative_intensity": null, "raman_active": true, "kinetic_energy": "F 95%"}, {"frequency_cm-1": 481, "symmetry": "Ag", "relative_intensity": null, "raman_active": true, "kinetic_energy": "F 98%", "motion": "stretches Cu–F"}, {"frequency_cm-1": 499, "symmetry": "Au", "relative_intensity": 26, "raman_active": false, "kinetic_energy": "F 70%, Cu 29%", "motion": "stretches Cu–F"}]}, "ground_state": {"method": "r²SCAN", "program": "dft", "energy_above_hull_meV_per_atom": 37, "magnetic_order": "ferrimagnetic"}, "notes_on_the_results": {"notes": ["The second strongest line, at 400 cm⁻¹, is 82% as strong as the strongest, so a small error could make them change places.", "The Born charges, as means over directions and each element's atoms, are 2.06 for Ag, 2.49 for Ca, 1.95 for Cu and −1.13 for F. A line's dipole needn't follow from the mean Born charges, since their principal values run from 1.46 to 2.56 for Ag, from 1.33 to 2.35 for Cu and from −1.63 to −0.78 for F.", "The remaining notes are on the crystal's structure and ground state.", "Without a U, the gap in r²SCAN of a compound with moments on an open d shell can be several times too narrow."]}, "run_times": {"this_property": ["r²SCAN finite-difference Γ-point phonons with their ground state (12 atoms, 140 k-points, spin-polarised): 3.2 min on 16 vCPUs (AMD EPYC).", "r²SCAN single point with Berry-phase polarisation, 37 runs (12 atoms, 350 k-points, spin-polarised): 23 to 90 s each on 16 vCPUs, summing to 32 min.", "HSE06 single point (12 atoms, 64 k-points, spin-polarised): 65 s on 16 vCPUs (Intel Xeon).", "HSE06 DFPT permittivity and Born charges with their ground state (12 atoms, 64 k-points, further k-points of its own for the field's response, spin-polarised): 3.1 min on 32 vCPUs (AMD EPYC).", "Together these used 11 vCPU-hours."]}}